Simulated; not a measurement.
{"formula": "Fe15Co", "space_group": "Pm-3m", "property": "Bader charges", "method": {"name": "r²SCAN, with Bader's analysis of the density", "program": "our DFT code", "known_error": "In our tests on over 100 crystals, our DFT code's and VASP's mean charges of an element differed by 0.01 e in the median, and by about 0.3 e at most, in perchlorates, where our DFT code's match a calculation with all the electrons."}, "notes": ["A Bader charge is not an oxidation state: in a salt it's usually smaller, and in an alloy it also counts how the atoms share the space.", "Our own script averages the atoms' charges, and gives any maximum of the density on a bond between two like atoms of a non-metal or metalloid to those atoms.", "Electrons between the atoms, as in an electride, count as an atom's unless the density has a maximum there.", "The remaining notes are on the crystal's structure and ground state.", "r²SCAN puts the magnetic metals Cr, Fe and Co too low in energy beside many of their compounds, so one that has been made can seem unstable, most of all where that element is among its competing phases.", "r²SCAN can give a metal moments that are too large, or that the real one lacks, and can choose the wrong order."], "structure": {"cell": {"a": 5.709}, "sites": [["Fe", "1a", 0, 0, 0], ["Fe", "3c", 0, 0.5, 0.5], ["Fe", "3d", 0.5, 0, 0], ["Fe", "8g", 0.252, 0.252, 0.252], ["Co", "1b", 0.5, 0.5, 0.5]], "relaxed_in": "r²SCAN", "starting_structure": "a calculated one from the Materials Project"}, "values": {"mean_charges_e": {"Fe": 0.02, "Co": -0.26}, "mean_basin_volumes_Å3": {"Fe": 11.6, "Co": 11.9}}, "ground_state": {"method": "r²SCAN", "program": "our DFT code", "energy_above_hull_meV_per_atom": 3, "magnetic_order": "ferromagnetic"}, "run_times": {"this_property": ["Our DFT code, r²SCAN single point with Bader charges (16 atoms, 1,372 k-points, spin-polarised): 57 s on 16 vCPUs (AMD EPYC)."]}}